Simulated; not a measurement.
{"formula": "TaNbW", "space_group": "Fmm2", "property": "orbital make-up of the electronic states", "method": {"name": "r²SCAN, with Löwdin's projections of the states", "program": "our DFT code", "known_error": "In our tests on 61 crystals, our DFT code and VASP agreed within 0.05 eV on a centre and 1 point on a share nine times in ten, but another choice of orbitals often changes a share by 10 to 60% of itself, and typically moves a centre by 0.1 eV, or by 0.3 for an early metal's d and 0.7 for a metal's p."}, "notes": ["Our DFT code projects the states on free atoms' orbitals, made orthogonal by Löwdin's method, and our own script averages over energy, so counts and shares are approximate.", "A shell's centre is the mean energy of the middle 80% of its filled states, over all its element's atoms, and its marks are the means around their 10% and 90% points. Its count includes its share of the bonds, so a formally empty shell has one too.", "Energies are from the Fermi level, and states are counted down to −17 eV. A shell may have gaps between its marks, so its centre is a mean and needn't be a level. Weight in a distant band can pull a mark far out, and the centre too.", "Densities of states are of both spins, and are converged to about 5%, except beside narrow peaks and in dips. Those at the Fermi level are averaged over about 0.1 eV, so beside a steep edge they take in its tail.", "The rest of the states lies in shells that aren't named, such as most elements' outer s, or in no orbital, as between the atoms. Most metals' empty p shells aren't projected on, so their neighbours' counts and shares take in part of that weight.", "These states are calculated without spin–orbit coupling, which would split Ta 5d and W 5d."], "values": {"filled_shells": {"Ta 5d": {"electrons_per_atom": 4.0, "centre_eV": -1.87, "lower_mark_eV": -4.0, "upper_mark_eV": -0.4}, "Nb 4d": {"electrons_per_atom": 4.3, "centre_eV": -1.8, "lower_mark_eV": -3.8, "upper_mark_eV": -0.4}, "W 5d": {"electrons_per_atom": 4.9, "centre_eV": -2.22, "lower_mark_eV": -4.2, "upper_mark_eV": -0.6}}, "states_at_the_fermi_level_per_eV_per_atom": 0.93, "mean_states_per_eV_per_atom_in_ranges_from_the_fermi_level": {"−1.5 to 0 eV": 1.31, "−0.3 to 0 eV": 1.11, "0 to 0.3 eV": 0.76, "0 to 1.5 eV": 0.48}, "shares_at_the_fermi_level_percent": {"Ta 5d": 33, "Nb 4d": 31, "W 5d": 22, "the rest": 15}, "states_at_the_fermi_level_per_eV_per_atom_of_its_element": {"Ta 5d": 0.92, "Nb 4d": 0.86, "W 5d": 0.61}}, "structure": {"cell": {"a": 3.236, "b": 4.655, "c": 13.7}, "sites": [["Ta", "4a", 0, 0, 0], ["Nb", "4a", 0, 0, 0.3259], ["W", "4a", 0, 0, 0.6622]], "relaxed_in": "r²SCAN", "starting_structure": "a calculated one from the Materials Project"}, "ground_state": {"method": "r²SCAN", "program": "our DFT code", "energy_above_hull_meV_per_atom": 45, "magnetic_order": "none"}, "notes_on_the_results": {"notes": ["Within 1.5 eV of the Fermi level the density of states, per eV and atom and averaged over about 0.1 eV, is highest (1.53) at −0.70 eV. It stays above half of that from −2.38 to +0.18 eV, which reaches beyond those 1.5 eV. Within 1.5 eV of the Fermi level it is lowest (0.37) at +0.85 eV.", "The remaining notes are on the crystal's structure and ground state.", "Another structure of this formula, one from Alexandria in space group C2/m, lies 25 meV per atom below the crystal."]}, "run_times": {"this_property": ["Our DFT code, r²SCAN single point with density of states (3 atoms, 14×14×14 k-mesh, 25×25×25 k-mesh for the density of states): 25 s on 16 vCPUs (AMD EPYC)."]}}